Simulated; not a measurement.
{"formula": "Ba2Pt2GaSn3", "space_group": "Cm", "property": "relaxed structure and formation energy", "method": {"name": "r²SCAN", "program": "our DFT code", "known_error": "On alloys and other crystals with few anions or none in our tests, it missed measured formation enthalpies by 0.05 eV per atom and volumes by 1.5% on average. Its competing phases and elements may have used any of our builds. Put on one zero, their energies agreed within 0.13 meV per atom in nine of ten, but about one magnetic run in fifty ended in another state."}, "notes": ["A learned potential took the relaxation's first steps, and DFT finished it. No distortion of lower symmetry was looked for, except any that an order of spins or orbitals brings, so the crystal may be unstable against one.", "The values with spin–orbit coupling rest on a further run, with no atom moved. All the others leave it out. In our tests on six compounds, our DFT code and VASP differed by 0.01 eV per atom on average in the coupling's effect on the formation energy.", "The hull is built from a list of measured and predicted phases of these elements, in the same method. Most of those were relaxed by a learned potential and then loosely by DFT, which in a few left the potential's cell as it was.", "In our tests the cohesive energies of 22 transition metals missed by 0.4 eV per atom on average, and a compound carries its elements' errors in proportion.", "The states at the Fermi level are averaged over about 0.1 eV.", "A label such as Ba1 counts that element's sites, in the structure's order.", "The formation energy is relative to bcc Ba, fcc Pt, α-Ga and grey Sn.", "Our list of phases has no other structure of this formula, so none was compared.", "r²SCAN puts grey tin, the reference for Sn, about 0.1 eV per atom too far below white tin, the metal (against the real difference in Mehl et al., arXiv:2010.07168). So a metal's formation energy can be about 0.1 eV too high for each Sn atom, as our fit to measured intermetallics also finds, with a wide scatter. That changes its energy above the hull only where elemental Sn is a competing phase."], "structure": {"cell": {"a": 12.766, "b": 4.385, "c": 7.606, "beta": 90.57}, "sites": [["Ba", "2a", 0, 0, 0], ["Ba", "2a", 0.1088, 0, 0.511], ["Pt", "2a", 0.2662, 0, 0.9826], ["Pt", "2a", 0.8291, 0, 0.4973], ["Ga", "2a", 0.7343, 0, 0.8005], ["Sn", "2a", 0.3811, 0, 0.2949], ["Sn", "2a", 0.3907, 0, 0.6939], ["Sn", "2a", 0.7105, 0, 0.1846]], "relaxed_in": "r²SCAN", "before_relaxation": {"source": "a calculated one from the Open Quantum Materials Database", "space_group": "Cm", "cell": {"a": 12.714, "b": 4.433, "c": 7.692, "beta": 90.34}, "sites": [["Ba", "2a", 0, 0, 0], ["Ba", "2a", 0.1116, 0, 0.5131], ["Pt", "2a", 0.2666, 0, 0.988], ["Pt", "2a", 0.8322, 0, 0.5014], ["Ga", "2a", 0.7301, 0, 0.8033], ["Sn", "2a", 0.3865, 0, 0.2978], ["Sn", "2a", 0.3918, 0, 0.6972], ["Sn", "2a", 0.7118, 0, 0.1897]]}}, "values": {"formation_energy_eV_per_atom": -0.811, "energy_above_hull_meV_per_atom": 17, "cohesive_energy_eV_per_atom": 4.32, "band_gap_eV": 0.0, "states_at_fermi_level_per_eV_per_atom": 0.38, "unenhanced_sommerfeld_coefficient_mJ_per_K2_per_mol_of_atoms": 0.9, "density_g_per_cm3": 8.51, "volume_Å3_per_atom": 26.61, "magnetic_order": "none", "formation_energy_with_spin_orbit_eV_per_atom": -0.796, "band_gap_with_spin_orbit_eV": 0.0, "states_at_fermi_level_with_spin_orbit_per_eV_per_atom": 0.38, "dimensions_of_bonding": 3, "is_polar": true, "nearest_neighbours_Å": {"Pt–Ga": 2.61, "Pt–Sn": 2.72, "Ba–Pt": 3.4, "Ba–Ga": 3.49}, "neighbours": {"Ba1": "3 Pt (1 at 3.40 and 2 at 3.70 Å), 7 Sn at 3.48 to 3.97 Å, 3 Ga (1 at 3.70 and 2 at 4.02 Å) and 2 Ba at 3.98 and 4.11 Å", "Ba2": "2 Ga at 3.49 Å, 8 Sn at 3.57 to 3.98 Å, 3 Pt at 3.57 Å and 2 Ba at 3.98 and 4.11 Å [1 more Pt at 4.09 Å]", "Pt1": "2 Ga at 2.62 Å, 4 Sn (1 at 2.72, 2 at 2.77 and 1 at 2.78 Å) and 3 Ba (1 at 3.40 and 2 at 3.70 Å)", "Pt2": "1 Ga at 2.61 Å, 5 Sn (4 at 2.76 and 1 at 2.81 Å) and 3 Ba at 3.57 Å", "Ga": "3 Pt (1 at 2.61 and 2 at 2.62 Å), 3 Sn (1 at 2.94 and 2 at 3.08 Å) and 5 Ba (2 at 3.49, 1 at 3.70 and 2 at 4.02 Å)", "Sn1": "3 Pt (2 at 2.76 and 1 at 2.78 Å), 3 Sn (1 at 3.04 and 2 at 3.20 Å) and 5 Ba (2 at 3.49, 1 at 3.86 and 2 at 3.98 Å)", "Sn2": "3 Pt (1 at 2.72 and 2 at 2.76 Å), 1 Sn at 3.04 Å, 2 Ga at 3.08 Å and 5 Ba (2 at 3.48, 2 at 3.82 and 1 at 3.84 Å)", "Sn3": "3 Pt (2 at 2.77 and 1 at 2.81 Å), 1 Ga at 2.94 Å, 2 Sn at 3.20 Å and 4 Ba (2 at 3.57 and 2 at 3.73 Å) [1 more Ba at 3.97 Å]"}, "lowest_mixture_of_other_formulas": [{"formula": "BaPt2Ga2", "space_group": "P2_1/c", "share_of_atoms": 0.312, "formation_energy_eV_per_atom": -0.92, "structure_is_from": "the Materials Project"}, {"formula": "BaPtSn3", "space_group": "I4mm", "share_of_atoms": 0.312, "formation_energy_eV_per_atom": -0.734, "structure_is_from": "the Materials Project"}, {"formula": "BaSn2", "space_group": "P-3m1", "share_of_atoms": 0.188, "formation_energy_eV_per_atom": -0.696, "structure_is_from": "the Materials Project"}, {"formula": "BaPtSn", "space_group": "P2_13", "share_of_atoms": 0.188, "formation_energy_eV_per_atom": -0.963, "structure_is_by_analogy": true}], "energy_above_that_mixture_meV_per_atom": 17}, "notes_on_the_results": {"notes": ["No lower state came from starting with parallel or opposed spins."]}, "run_times": {"relaxation_and_ground_state": ["The learned potential PET-MAD, first guess at the structure, which DFT may not use (8 atoms): 17 s on 4 vCPUs (AMD EPYC).", "Our DFT code, r²SCAN single point, 6 runs (8 atoms): from 17 s (144 k-points, light settings) to 36 s (144 k-points, spin-polarised, light settings) on 4 vCPUs (AMD EPYC), summing to 2.4 min.", "Our DFT code, r²SCAN single point, 5 runs: from 12 s (16 atoms, 96 k-points, spin-polarised, light settings) to 18 s (16 atoms, 72 k-points, spin-polarised, light settings) on 16 vCPUs (AMD EPYC), summing to 74 s.", "Our DFT code, r²SCAN relaxation, 2 runs (8 atoms, 5 steps): 16 s (200 k-points) and 27 s (432 k-points) on 16 vCPUs (AMD EPYC).", "Our DFT code, r²SCAN single point with band energies (8 atoms, 225 k-points, bands at 315 k-points): 21 s on 16 vCPUs (AMD EPYC).", "Our DFT code, r²SCAN single point with density of states (8 atoms, 96 k-points, 768-point k-mesh for the density of states): 15 s on 16 vCPUs (AMD EPYC).", "Our DFT code, r²SCAN+SOC single point with density of states (8 atoms, 96 k-points, 768-point k-mesh for the density of states): 45 s on 16 vCPUs (AMD EPYC).", "Together these used 64 vCPU-minutes."]}}